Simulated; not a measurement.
{"material": "amorphous In₈₀Al₁₁Sn₉ oxide", "nominal_atomic_percent": {"Al": 4.32, "In": 31.43, "O": 60.71, "Sn": 3.54}, "how_its_cells_were_made": "The learned potential PET-MAD-S 1.6 cooled 6 melts of about 100 atoms (starting temperature 3300 to 3600 K) at 72 to 78 K/ps, with its pressure corrected to DFT's, to 45% of their starting temperature, and then to 300 K in a few ps. VASP, in r²SCAN+rVV10 without spin, then relaxed each glass's atoms and volume at 0 K. Springs kept the hot anions from pairing. So fast a quench leaves more disorder than a real glass has, and the composition may really crystallise or unmix.", "cell": "Number 3 of 6. One cell's values scatter about the glass's.", "atoms_in_the_cell": {"Al": 4, "In": 32, "O": 62, "Sn": 4}, "structure": {"method": "A learned potential's quench, last relaxed in r²SCAN+rVV10 by our DFT code.", "cubic_cell_side_angstrom": 10.981, "positions_angstrom": {"Al": [[0.18, 5.76, 4.99], [6.92, 5.31, 10.05], [9.41, 10.57, 9.22], [2.04, 2.98, 5.47]], "In": [[0.72, 0.23, 3.74], [8.97, 8.07, 3.79], [7.02, 3.46, 1.82], [9.83, 3.09, 6.25], [9.62, 3.9, 9.64], [1.27, 3.47, 2.55], [5.85, 9.36, 8.3], [6.3, 1.94, 5.09], [8.19, 4.96, 4.34], [8.31, 6.51, 7.19], [6.47, 10.32, 3.0], [3.59, 9.1, 2.04], [2.21, 6.2, 1.27], [9.63, 5.63, 1.63], [7.2, 1.86, 8.15], [5.96, 6.75, 1.66], [3.84, 1.42, 2.72], [4.58, 4.52, 7.26], [8.77, 10.94, 5.3], [4.48, 4.75, 3.99], [2.78, 9.51, 9.54], [4.03, 1.4, 8.13], [5.94, 7.86, 5.2], [1.61, 4.25, 8.85], [0.01, 7.42, 9.33], [0.88, 0.87, 7.27], [0.56, 8.9, 1.14], [3.97, 6.56, 9.74], [8.31, 8.26, 0.24], [3.0, 7.33, 6.66], [4.19, 3.45, 10.72], [9.21, 0.68, 1.61]], "O": [[7.27, 0.61, 6.47], [2.09, 0.54, 9.08], [7.98, 0.81, 3.45], [3.59, 3.77, 5.55], [5.0, 10.04, 10.05], [5.02, 0.05, 1.59], [9.17, 2.44, 8.2], [2.05, 10.34, 0.53], [3.4, 3.2, 8.76], [2.78, 1.39, 6.29], [5.43, 2.79, 3.23], [7.78, 6.77, 5.15], [7.57, 1.75, 0.73], [6.81, 8.04, 7.19], [8.37, 4.68, 0.13], [8.0, 5.09, 8.62], [1.13, 7.12, 5.62], [4.12, 7.31, 0.79], [10.29, 0.27, 10.64], [8.05, 7.24, 2.1], [0.54, 4.89, 1.31], [1.74, 7.82, 10.5], [2.8, 5.04, 10.59], [5.82, 4.52, 0.48], [5.39, 8.4, 2.97], [4.49, 10.59, 7.27], [7.42, 9.32, 4.54], [0.49, 2.81, 10.01], [7.62, 0.02, 9.26], [2.76, 10.56, 3.39], [9.36, 8.87, 9.6], [2.86, 5.69, 7.88], [4.8, 6.11, 5.7], [5.04, 0.39, 4.41], [5.42, 5.21, 9.04], [0.24, 1.59, 1.89], [1.89, 7.93, 2.41], [10.35, 10.01, 2.47], [0.95, 4.23, 4.59], [9.78, 5.15, 5.99], [10.07, 9.35, 4.98], [6.32, 5.31, 3.15], [1.45, 10.27, 5.73], [5.54, 1.85, 9.77], [5.58, 2.62, 7.06], [10.27, 10.58, 7.66], [7.84, 3.28, 5.49], [4.07, 8.14, 8.47], [10.25, 7.36, 0.52], [3.08, 4.72, 2.52], [10.49, 1.27, 5.28], [2.86, 2.19, 0.91], [8.86, 3.93, 2.7], [1.51, 8.6, 7.98], [3.97, 8.67, 5.41], [10.92, 5.39, 9.05], [10.18, 6.36, 3.63], [6.75, 7.02, 10.63], [10.0, 7.58, 7.45], [2.1, 2.05, 3.87], [7.57, 10.06, 1.06], [0.91, 3.01, 6.98]], "Sn": [[0.21, 8.8, 6.49], [3.49, 10.59, 5.45], [1.18, 1.19, 10.97], [6.3, 0.33, 10.93]]}}, "density": {"method": "The volume that VASP's r²SCAN+rVV10 gave after the learned potential's quench.", "known_error": "It was 4% from the measured density (root mean square) in 45 oxide glasses and dense films.", "g_per_cm3": 6.58}, "thermal_conductivity": {"method": "Calculated by the harmonic theory of Allen and Feldman, in r²SCAN+rVV10 without spin, by our plane-wave PAW DFT code. That relaxed the cell's atoms again at its volume, to 0.003 eV/Å, and found its force constants by perturbation theory, at 500 eV and Γ. They were interpolated to 4×4×4 wavevectors, with the long-ranged forces of the Born charges. A mode's diffusivity sums its couplings to the others by the heat flux, and we gave that sum's delta function a Gaussian's standard deviation of 1 meV, which is four spacings of the lower half of the modes. The modes have Bose–Einstein statistics, and the structure is frozen at every temperature. Anharmonicity, the long free paths of sound waves, any electrons' heat and a film's interfaces are left out.", "known_error": "It usually reads low, and it failed its check on films. For about 55 bulk oxide glasses at room temperature, it gave a median 0.8 of the measured value, and 0.65 to 1.1 for eight in ten. About a quarter of those were measured as diffusivities, which we multiplied by our own heat capacities. For 19 oxide and nitride films the median was 0.8 too, but that range was 0.5 to 1.6, and it predicted the changes between one laboratory's films no better than assuming none. In–Zn and In–Ga–Zn oxides read 0.45 to 0.75, and no oxide of Hf or Zr could be checked. Other temperatures are nearly unchecked, and the cold values can be much lower still, as Si₃N₄'s was at 100 K.", "at_300_k_w_per_m_k": 0.76, "along_x_y_and_z_at_300_k_w_per_m_k": [0.789, 0.756, 0.735], "by_temperature_w_per_m_k": {"100 K": 0.416, "150 K": 0.552, "200 K": 0.648, "250 K": 0.714, "300 K": 0.76, "400 K": 0.815, "500 K": 0.845, "600 K": 0.862}}, "dielectric_response": {"method": "Perturbation theory in r²SCAN+rVV10 by our DFT code, on a shifted 2×2×2 mesh, with the ions' part from the harmonic modes at Γ. One soft mode can dominate that part in a cell.", "known_error": "These weren't themselves checked against measurements. In 356 oxide cells both constants were a median 2% above those of a method in VASP, whose static constant erred by about 25% against measured oxides. That one was 1.6 to 1.8 times too high for five of nine films with much La or Zr, and only 0.4 to 0.6 of the four highest measured constants, those of Nb₂O₅, SrTa₂O₆, LaLuO₃ and a bismuth borate.", "electronic_dielectric_constant": 4.3, "static_dielectric_constant": 14.6, "mean_born_charges_e": {"Al": 2.88, "In": 3.25, "O": -2.12, "Sn": 4.07}}, "run_times": ["r²SCAN+rVV10 relaxation, perturbation theory with a field and Allen–Feldman sums in our DFT code (102 atoms): 770 s on 16 vCPUs (AMD EPYC)."]}